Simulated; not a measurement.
{"formula": "TaNbMn2", "space_group": "P4/mmm", "property": "Bader charges", "method": {"name": "r²SCAN, with Bader's analysis of the density", "program": "our DFT code", "known_error": "In our tests on over 100 crystals, our DFT code's and VASP's mean charges of an element differed by 0.01 e in the median, and by about 0.3 e at most, in perchlorates, where our DFT code's match a calculation with all the electrons."}, "notes": ["A Bader charge is not an oxidation state: in a salt it's usually smaller, and in an alloy it also counts how the atoms share the space.", "Our own script averages the atoms' charges, and gives any maximum of the density on a bond between two like atoms of a non-metal or metalloid to those atoms.", "Electrons between the atoms, as in an electride, count as an atom's unless the density has a maximum there.", "The values leave out spin–orbit coupling."], "values": {"mean_charges_e": {"Ta": 0.68, "Nb": 0.79, "Mn": -0.74}, "mean_basin_volumes_Å3": {"Ta": 14.8, "Nb": 13.9, "Mn": 14.0}}, "structure": {"cell": {"a": 4.311, "c": 3.047}, "sites": [["Ta", "1a", 0, 0, 0], ["Nb", "1c", 0.5, 0.5, 0], ["Mn", "2e", 0, 0.5, 0.5]], "relaxed_in": "r²SCAN", "starting_structure": "a calculated one from the Alexandria database"}, "ground_state": {"method": "r²SCAN", "program": "our DFT code", "energy_above_hull_meV_per_atom": 33, "magnetic_order": "none"}, "run_times": {"this_property": ["Our DFT code, r²SCAN single point with Bader charges (4 atoms, 3,630 k-points): 32 s on 4 vCPUs (Intel Xeon)."]}}